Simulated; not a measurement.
{"formula": "V3Ni2Rh3", "space_group": "Immm", "property": "electric field gradients and quadrupole couplings", "method": {"name": "r²SCAN", "program": "our DFT code", "known_error": "In our tests on 74 crystals, none a known magnet or with a U, 83 quadrupole couplings lay typically 10% from the measured ones, but small ones can be far off, and in four salts with nearly degenerate d orbitals Fe's Mössbauer splittings were mostly 1.6 to 3 times too large."}, "notes": ["The gradients are for atoms at rest. Vzz is the tensor's principal value of largest size. A coupling is the size of eQVzz/h, for the isotope's tabulated quadrupole moment Q (Stone, IAEA, INDC(NDS)-0833, 2021). A site's number counts its element's sites in the structure's order.", "The gradient at Ni is less sure than the known error says. In our repeats of gradients over 0.3 × 10²¹ V/m² that passed our other checks, our DFT code's and VASP's sizes differed by over a quarter at 17 of 48 sites of Ni and 12 of 44 of Ir, against 4% of all others.", "The gradients are those of the magnetic state, whose order, uneven filling of the orbitals or slight distortion can give a site a gradient or an asymmetry that the structure's symmetry forbids. Where it makes a site's atoms differ, the largest is given. An NQR line leaves out the hyperfine field of that order, which would split it.", "The remaining notes are on the crystal's structure and ground state.", "r²SCAN can give a metal moments that are too large, or that the real one lacks, and can choose the wrong order."], "caution": "Some of these results are doubtful; see the notes after them.", "values": {"sites": {"V1": {"Vzz_1e21_V_per_m2": -0.32, "asymmetry": 0.67, "Vzz_axis": "along c", "isotope": "51V", "quadrupole_coupling_size_MHz": 0.404, "highest_NQR_line_MHz": 0.082}, "V2": {"Vzz_1e21_V_per_m2": 0.86, "asymmetry": 0.26, "Vzz_axis": "along c", "isotope": "51V", "quadrupole_coupling_size_MHz": 1.08, "highest_NQR_line_MHz": 0.229}, "Ni": {"Vzz_1e21_V_per_m2": 1.12, "asymmetry": 0.34, "isotope": "61Ni", "quadrupole_coupling_size_MHz": 4.4, "highest_NQR_line_MHz": 2.24}, "Rh1": {"Vzz_1e21_V_per_m2": 4.4, "asymmetry": 0.94}, "Rh2": {"Vzz_1e21_V_per_m2": -5.65, "asymmetry": 0.96}}}, "structure": {"cell": {"a": 3.555, "b": 3.739, "c": 15.322}, "sites": [["V", "2a", 0, 0, 0], ["V", "4j", 0.5, 0, 0.3645], ["Ni", "4i", 0, 0, 0.2516], ["Rh", "2c", 0.5, 0.5, 0], ["Rh", "4j", 0.5, 0, 0.1277]], "relaxed_in": "r²SCAN", "starting_structure": "a calculated one from the Alexandria database"}, "ground_state": {"method": "r²SCAN", "program": "our DFT code", "energy_above_hull_meV_per_atom": 50, "magnetic_order": "antiferromagnetic"}, "notes_on_the_results": {"notes": ["At V1, a coarser mesh of k-points changes the gradient by 6%.", "By Löwdin's projections, V1's d orbitals hold 3.80 electrons, and dxy + dx²−y² − (dxz + dyz)/2 − dz² is −0.02, with z along the axis of Vzz; V2's d orbitals hold 3.87 electrons, and dxy + dx²−y² − (dxz + dyz)/2 − dz² is 0.00, with z along the axis of Vzz. These counts move charge from anions to cations, so they compare only between sites with like neighbours, and to about 0.03 electron. A positive imbalance makes Vzz more positive, but uneven p orbitals, which aren't counted, often outweigh it.", "At Ni, Rh1 and Rh2, a coarser mesh of k-points may change the gradient by up to a quarter, or by 0.04 × 10²¹ V/m² where it is small.", "Where the asymmetry is near 1, Vzz's sign and axis say little."]}, "run_times": {"this_property": ["Our DFT code, r²SCAN single point with electric field gradients, 2 runs (16 atoms, spin-polarised): 2.5 min (462 k-points) and 4.0 min (936 k-points) on 16 vCPUs (Intel Xeon).", "Our DFT code, r²SCAN single point (16 atoms, 512 k-points, spin-polarised): 79 s on 16 vCPUs (AMD EPYC).", "Together these used 2.1 vCPU-hours."]}}